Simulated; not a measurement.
{"formula": "Hf2Cd", "space_group": "I4/mmm", "property": "optical response and colour of a metal", "method": {"name": "r²SCAN", "program": "dft", "known_error": "In our tests on 21 metals, its reflectance near 633 nm missed the measured one by 4 percentage points in the median, but by 19 to 28 in copper, TiN and AuAl₂, and in an earlier test by 38 in VN."}, "notes": ["The spectrum is that of independent particles, without local fields or spin–orbit coupling. The free electrons' damping isn't calculated, but taken as 0.1 eV. The transitions between bands are smeared by 0.1 eV, and their lifetimes, which would smooth peaks and dips, are left out.", "A reflectance is a flat surface's at normal incidence, and the colour is that of its mirror reflection in daylight. They and ε are means over polarisations. The film is free-standing and has that mean ε, and the sunlight is AM1.5G. The sphere is far smaller than the wavelength, and a value for a range is a mean over photon energy. The dip is the lowest clear local minimum from 390 to 750 nm, and its place is only rough.", "The lowest plasmon is taken as the first energy at which ε₁ rises through zero with an ε₂ under 2, or under 5 if that zero is sharp. The strongest peak of energy loss can lie far higher. Over 8 eV ε₁ often grazes zero, so the plasmon can be many eV wide, and another zero could have counted. Its energy hasn't been tested against measurement."], "values": {"unscreened_plasma_energy_of_free_electrons_eV": 3.67, "least_unscreened_plasma_energy_over_polarisations_eV": 3.42, "polarisation_of_plasmon_and_onset": "none, as they are those of the mean ε", "lowest_plasmon_eV": 13.53, "interband_onset_eV": null, "reflectance_percent": {"450 nm": 51, "550 nm": 53, "633 nm": 57, "650 nm": 58}, "permittivity_at_633_nm": {"ε1": -0.51, "ε2": 26}, "dip_in_reflectance": {"wavelength_nm": 500, "reflectance_percent": 50}, "interband_ε2": {"0.5 eV": 42, "0.75 eV": 42, "1 eV": 35, "1.25 eV": 26, "1.5 eV": 28, "2 eV": 25, "3 eV": 19, "5 eV": 7.3}, "plasmonic_quality_−ε1/ε2_at_633_nm": 0.02, "colour_CIELAB": {"L*": 78, "a*": 3, "b*": 2, "C*": 4}, "sunlight_absorbed_by_an_opaque_piece_percent": 43, "daylight_through_a_10_nm_film_percent": 24, "width_of_hyperbolic_range_eV": 0.0, "absorption_of_a_small_sphere_in_water_um2_per_um3": {"400 to 700 nm": 13, "700 to 1350 nm": 4.6}, "mean_interband_ε2_from_800_to_2500_nm": 34}, "structure": {"cell": {"a": 3.065, "c": 13.796}, "sites": [["Hf", "4e", 0, 0, 0.3279], ["Cd", "2a", 0, 0, 0]], "relaxed_in": "r²SCAN", "starting_structure": "a calculated one from the Materials Project"}, "ground_state": {"method": "r²SCAN", "program": "dft", "energy_above_hull_meV_per_atom": 0, "magnetic_order": "none"}, "notes_on_the_results": {"notes": ["The free electrons' plasma energy is 3.67 eV (3.8 across c and 3.4 along c). The mean ε₁ first rises through zero at 0.61 eV, but with an ε₂ of 47 that is too damped to count as a plasmon. The lowest zero that is sharp, or has little loss, is the plasmon at 13.53 eV.", "Up to 8 eV, the mean ε₂ of the transitions between bands has a local peak of 42 at 0.6 eV. It is already over 1 at 0.3 eV, the lowest energy that is looked at, so no onset is given. A clear window, in which it stays under 1 just above the plasmon, is looked for only where the plasmon lies under 5 eV.", "At 633 nm, by axis, ε is −2.2 + 17i across c and 3.0 + 42i along c. Depending on the polarisation, it reflects 54% across c and 64% along c, a contrast of 10 points.", "Between 0.5 and 5 eV, a small sphere of it in water absorbs with its most prominent peak at 3.52 eV, where its cross-section for each volume is 41 μm² per μm³ and ε is −2.9 + 5.1i. By 5 eV that cross-section has risen further, to 69. The sphere's plasmon needs ε₁ near −3.5 and a small ε₂.", "From 2.06 eV to 3.10 eV, ε₁ is negative for one polarisation and positive for another, and that is the widest of several such stretches. But to count as hyperbolic it has to be larger in size than ε₂ in both, and no such range is 0.05 eV wide. Within that stretch it comes nearest at 2.68 eV, where ε is 5.9 + 17i across c and −5.6 + 15i along c."]}, "run_times": {"this_property": ["r²SCAN single point with independent-particle optics (3 atoms, 1,125 k-points, 30 empty bands): 4.2 min on 4 vCPUs (AMD EPYC)."]}}